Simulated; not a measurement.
{"formula": "Nd10OSe14", "space_group": "I4_1/acd", "property": "the band gap in LAK, TASK, mTASK or HLE17, semilocal stand-ins for a hybrid", "method": {"name": "a meta-GGA made for gaps, starting from the crystal as relaxed in r²SCAN+rVV10", "program": "VASP 6.6.1", "settings": {"functional": "mTASK"}, "in_general": "Each meta-GGA is self-consistent on the ground state's structure and magnetic order, without spin–orbit coupling. Against measured gaps, our mean signed errors for s–p semiconductors and for insulators over 4.5 eV were: TASK +0.1 and −0.5 eV, mTASK +0.4 and +0.5, LAK −0.2 and −2.4, HLE17 −0.3 and −1.7, and r²SCAN −0.6 and −2.5. All were low for oxides with empty d shells, and TASK averaged −0.7 in oxides and fluorides. VASP gives the levels, and our own scripts find the band edges. Any check in GPAW calls Libxc through a wrapper of our own for LAK and HLE17, and makes some of its PAW files afresh.", "caveats": ["Our PAW files hold the 4f electrons of Nd in the core, as those of a trivalent ion, so its 4f moments and levels are left out unless a method treats that shell by name."]}, "structure": {"origin_choice": 2, "cell": {"a": 15.652, "c": 20.69}, "sites": [["Nd", "16f", 0.1336, 0.3836, 0.125], ["Nd", "32g", 0.0048, 0.1209, 0.8097], ["Nd", "32g", 0.1298, 0.0271, 0.0474], ["O", "8a", 0, 0.25, 0.375], ["Se", "16e", 0.3541, 0, 0.25], ["Se", "32g", 0.0225, 0.1185, 0.5024], ["Se", "32g", 0.0386, 0.0705, 0.1717], ["Se", "32g", 0.1566, 0.0713, 0.9071]], "relaxed_in": "r²SCAN+rVV10", "starting_structure": "a measured one from the Crystallography Open Database"}, "values": {"band_gap_in_mTASK_in_eV": null, "excess_of_the_least_direct_gap_over_the_band_gap_in_mTASK_in_eV": null}, "notes_on_the_results": {"notes": ["Band gap in mTASK, by VASP, on the structure that r²SCAN+rVV10 gave: not settled, since VASP was stopped at our time limit for one cycle."]}, "run_times": {"this_calculation": ["VASP, mTASK ground state and band-edge search, unfinished (100 atoms, 4 k-points): 2.4 h on 60 vCPUs (AMD EPYC)."]}}